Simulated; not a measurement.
{"series": "Core levels after adsorption of the compounds MF3 on hydroxylated anatase TiO₂(001), with 4.7 terminal OH per nm²", "what_changes": "the central atom M", "about": "These values are gathered from the members' own records, and the series may have further members that aren't given here. A pair of members is compared in the methods that have both. The methods disagree on it if two put it in opposite orders, each by more than any stated margin, and it's otherwise too close to tell if one is within that margin. Signs are counted likewise. A percentage is null where the mean size is within the margin. Agreement between methods doesn't show that they're right.", "quantities": [{"quantity": "shift of the named atom's line from the free molecule's, in eV", "methods_and_checks": ["Plane-wave PAW DFT in VASP 6.6.1, as the difference of total energies with and without a core hole, corrected on a surface for the hole's periodic images. Each functional takes the same structure, which r²SCAN+rVV10 in our DFT code relaxed, mostly from a learned potential's proposal. Each element's binding energies are tied to one measured line, so the functionals' agreement on their size shows little, and it's their changes between members that test them. The runs have a frozen core, and on our test molecules r²SCAN's 2p shifts of Al, Si, P and S were on average 6 to 7% larger than all-electron PySCF's, by up to 0.6 eV, and some metals' were off by as large a share or more. A small shift whose initial- and final-state parts nearly cancel can be off by a larger one. A member with unlike atoms of an element gives the sort that its note names. Unless the quantity names an element, that atom can be of another element from one member to the next, as the one that binds comes first. Outside metals each face has its own zero, its vacuum level, so a change of binding energy between faces includes that of their potentials, and spectra wouldn't show it as it stands. Members can differ in their site and coverage, and their own records have the known errors."], "members": [{"member": "BF3", "note": "1s of B in BF3, bonded to 3 F, and to O of the surface; counted from free BF3's B bonded to 3 F; its sort is unchecked against measurements", "r²SCAN": -3.67, "HSE06": -3.68, "PBEsol": -3.62}, {"member": "ClF3", "note": "2p3/2 of Cl in ClF3, bonded to 2 F, and to O of the surface; counted from free ClF3's Cl bonded to 3 F; its own record has a doubt; its sort is unchecked against measurements. Its energy was slow to settle, probably as electrons drifted into a level that the hole pulls down, so every functional's value may include some or all of that transfer.", "r²SCAN": -3.96, "HSE06": -3.39, "PBEsol": -4.02}], "agreement": {"margin": 0.1, "all methods": {"on_each_member's_sign": {"agree": 2, "disagree": 0}, "on_each_pair's_order": {"agree": 0, "disagree": 1}}, "HSE06 against r²SCAN": {"on_each_member's_sign": {"agree": 2, "disagree": 0}, "on_each_pair's_order": {"agree": 0, "disagree": 1}, "mean_difference": 0.28, "mean_absolute_difference_as_percent_of_the_mean_size": 7.6, "mean_absolute_difference_in_changes_between_members_as_percent_of_their_mean_size": 200.0}, "PBEsol against r²SCAN": {"on_each_member's_sign": {"agree": 2, "disagree": 0}, "on_each_pair's_order": {"agree": 1, "disagree": 0}, "mean_difference": -0.005, "mean_absolute_difference_as_percent_of_the_mean_size": 1.4, "mean_absolute_difference_in_changes_between_members_as_percent_of_their_mean_size": 37.9}}}, {"quantity": "F 1s binding energy from the clean face's vacuum level, in eV", "methods_and_checks": ["Plane-wave PAW DFT in VASP 6.6.1, as the difference of total energies with and without a core hole, corrected on a surface for the hole's periodic images. Each functional takes the same structure, which r²SCAN+rVV10 in our DFT code relaxed, mostly from a learned potential's proposal. Each element's binding energies are tied to one measured line, so the functionals' agreement on their size shows little, and it's their changes between members that test them. The runs have a frozen core, and on our test molecules r²SCAN's 2p shifts of Al, Si, P and S were on average 6 to 7% larger than all-electron PySCF's, by up to 0.6 eV, and some metals' were off by as large a share or more. A small shift whose initial- and final-state parts nearly cancel can be off by a larger one. A member with unlike atoms of an element gives the sort that its note names. Unless the quantity names an element, that atom can be of another element from one member to the next, as the one that binds comes first. Outside metals each face has its own zero, its vacuum level, so a change of binding energy between faces includes that of their potentials, and spectra wouldn't show it as it stands. Members can differ in their site and coverage, and their own records have the known errors."], "members": [{"member": "BF3", "note": "1s of F in BF3, bonded to B; its sort is unchecked against measurements", "r²SCAN": 691.09, "HSE06": 691.07, "PBEsol": 691.07}, {"member": "ClF3", "note": "1s of F in ClF3, bonded to Ti of the surface; its own record has a doubt; its sort is unchecked against measurements", "r²SCAN": 689.79, "HSE06": 689.77, "PBEsol": 689.8}], "agreement": {"margin": 0.1, "all methods": {"on_each_member's_sign": {"agree": 2, "disagree": 0}, "on_each_pair's_order": {"agree": 1, "disagree": 0}}, "HSE06 against r²SCAN": {"on_each_member's_sign": {"agree": 2, "disagree": 0}, "on_each_pair's_order": {"agree": 1, "disagree": 0}, "mean_difference": -0.02, "mean_absolute_difference_as_percent_of_the_mean_size": 0.0, "mean_absolute_difference_in_changes_between_members_as_percent_of_their_mean_size": 0.0}, "PBEsol against r²SCAN": {"on_each_member's_sign": {"agree": 2, "disagree": 0}, "on_each_pair's_order": {"agree": 1, "disagree": 0}, "mean_difference": -0.005, "mean_absolute_difference_as_percent_of_the_mean_size": 0.0, "mean_absolute_difference_in_changes_between_members_as_percent_of_their_mean_size": 2.3}}}, {"quantity": "shift from the substrate's own line, of a surface atom that the species has changed, in eV", "methods_and_checks": ["Plane-wave PAW DFT in VASP 6.6.1, as the difference of total energies with and without a core hole, corrected on a surface for the hole's periodic images. Each functional takes the same structure, which r²SCAN+rVV10 in our DFT code relaxed, mostly from a learned potential's proposal. Each element's binding energies are tied to one measured line, so the functionals' agreement on their size shows little, and it's their changes between members that test them. The runs have a frozen core, and on our test molecules r²SCAN's 2p shifts of Al, Si, P and S were on average 6 to 7% larger than all-electron PySCF's, by up to 0.6 eV, and some metals' were off by as large a share or more. A small shift whose initial- and final-state parts nearly cancel can be off by a larger one. A member with unlike atoms of an element gives the sort that its note names. Unless the quantity names an element, that atom can be of another element from one member to the next, as the one that binds comes first. Outside metals each face has its own zero, its vacuum level, so a change of binding energy between faces includes that of their potentials, and spectra wouldn't show it as it stands. Members can differ in their site and coverage, and their own records have the known errors."], "members": [{"member": "BF3", "note": "1s of surface O bonded to H and Ti, and to B of the species; its sort is unchecked against measurements", "r²SCAN": 1.77, "HSE06": 1.74, "PBEsol": 1.71}, {"member": "ClF3", "note": "2p3/2 of surface Ti bonded to 5 O, and to F of the species; its own record has a doubt; its sort is unchecked against measurements", "r²SCAN": 0.12, "HSE06": 0.1, "PBEsol": 0.12}], "agreement": {"margin": 0.1, "all methods": {"on_each_member's_sign": {"agree": 1, "disagree": 0, "too_close_to_tell": 1}, "on_each_pair's_order": {"agree": 1, "disagree": 0}}, "HSE06 against r²SCAN": {"on_each_member's_sign": {"agree": 1, "disagree": 0, "too_close_to_tell": 1}, "on_each_pair's_order": {"agree": 1, "disagree": 0}, "mean_difference": -0.025, "mean_absolute_difference_as_percent_of_the_mean_size": 2.6, "mean_absolute_difference_in_changes_between_members_as_percent_of_their_mean_size": 0.6}, "PBEsol against r²SCAN": {"on_each_member's_sign": {"agree": 2, "disagree": 0}, "on_each_pair's_order": {"agree": 1, "disagree": 0}, "mean_difference": -0.03, "mean_absolute_difference_as_percent_of_the_mean_size": 3.2, "mean_absolute_difference_in_changes_between_members_as_percent_of_their_mean_size": 3.6}}}]}